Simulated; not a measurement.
{"formula": "BiVO4", "space_group": "I4_1/a", "property": "orbital make-up of the electronic states", "method": {"name": "r²SCAN, with Löwdin's projections of the states", "program": "our DFT code", "known_error": "In our tests on 61 crystals, our DFT code and VASP agreed within 0.05 eV on a centre and 1 point on a share nine times in ten, but another choice of orbitals often changes a share by 10 to 60% of itself, and typically moves a centre by 0.1 eV, or by 0.3 for an early metal's d and 0.7 for a metal's p."}, "notes": ["Our DFT code projects the states on free atoms' orbitals, made orthogonal by Löwdin's method, and our own script averages over energy, so counts and shares are approximate.", "A shell's centre is the mean energy of the middle 80% of its filled states, over all its element's atoms, and its marks are the means around their 10% and 90% points. Its count includes its share of the bonds, so a formally empty shell has one too.", "What a shell has below the lowest energy that is counted, as in the 2s bands of N, O and F, is left out, so its count can be short.", "Energies are from the valence-band top, and states are counted down to −12 eV, or −17 for Bi 6s. A shell may have gaps between its marks, so its centre is a mean and needn't be a level. Weight in a distant band can pull a mark far out, and the centre too.", "The shares of the highest filled and the lowest empty state are means over any states that are degenerate with them. Those within 0.3 eV can differ, since a flatter band nearby can outweigh that state.", "The rest of the states lies in shells that aren't named, such as most elements' outer s, or in no orbital, as between the atoms. Most metals' empty p shells aren't projected on, so their neighbours' counts and shares take in part of that weight.", "These states are calculated without spin–orbit coupling, which would split Bi 6p.", "The remaining notes are on the crystal's structure and ground state.", "With spin–orbit coupling a gap in r²SCAN is usually too narrow, so it needn't be nearer the real one than the gap without."], "structure": {"origin_choice": 2, "cell": {"a": 5.121, "c": 11.621}, "sites": [["Bi", "4a", 0, 0.25, 0.125], ["V", "4b", 0, 0.25, 0.625], ["O", "16f", 0.1391, 0.0011, 0.7037]], "relaxed_in": "r²SCAN", "starting_structure": "a measured one from the Crystallography Open Database"}, "values": {"filled_shells": {"Bi 6s": {"electrons_per_atom": 1.8, "centre_eV": -8.07, "lower_mark_eV": -9.7, "upper_mark_eV": -0.9}, "Bi 6p": {"electrons_per_atom": 1.1, "centre_eV": -4.29, "lower_mark_eV": -5.2, "upper_mark_eV": -2.1}, "V 3d": {"electrons_per_atom": 2.9, "centre_eV": -3.61, "lower_mark_eV": -5.0, "upper_mark_eV": -1.9}, "O 2p": {"electrons_per_atom": 4.8, "centre_eV": -2.72, "lower_mark_eV": -4.8, "upper_mark_eV": -0.9}}, "shares_within_0.3_eV_of_the_valence_band_top_percent": {"O 2p": 77, "Bi 6s": 17, "V 3d": 3, "Bi 6p": 1, "the rest": 2}, "shares_within_0.3_eV_of_the_conduction_band_bottom_percent": {"V 3d": 68, "Bi 6p": 15, "O 2p": 13, "the rest": 3}, "shares_of_the_highest_filled_state_percent": {"O 2p": 79, "Bi 6s": 19, "V 3d": 1, "the rest": 1}, "shares_of_the_lowest_empty_state_percent": {"V 3d": 71, "Bi 6p": 18, "O 2p": 9, "the rest": 2}}, "ground_state": {"method": "r²SCAN", "program": "our DFT code", "energy_above_hull_meV_per_atom": 0, "magnetic_order": "none"}, "notes_on_the_results": {"notes": ["The remaining notes are on the crystal's structure and ground state.", "The crystal's relaxation began in space group C2/c with 12 atoms in the primitive cell, and ended within 0.03 Å of the higher symmetry of space group I4_1/a.", "Without spin–orbit coupling, a wide gap in r²SCAN of an oxide of Bi is typically within about 10% of the measured edge of absorption."]}, "run_times": {"this_property": ["Our DFT code, r²SCAN single point with density of states (12 atoms, 6×6×6 k-mesh, 12×12×12 k-mesh for the density of states): 22 s on 16 vCPUs (AMD EPYC)."]}}